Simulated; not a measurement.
{"formula": "BaAgSeF", "space_group": "P4/nmm", "property": "point defect", "of": {"defect": "K on Ba's site"}, "method": {"name": "r²SCAN supercell at one k-point, searched from several starting structures in PBEsol, relaxed in VASP, given its energies by single points in our DFT code, corrected for its size, and set against HSE06's band edges", "program": "VASP 6.6.1 for the supercells' structures, with our DFT code for their energies, our DFT code for the band edges and the permittivity, and pydefect 0.10.1 for the correction", "known_error": "Twenty-four acceptors' levels were 0.26 eV from measured ones on average, and mostly too deep; formation energies were 0.5 eV off for Schottky and Frenkel pairs, nearly all in halides, and a like calculation of neutral oxygen vacancies was 0.8 eV off. All those tests but the oxygen vacancies' had VASP's energies for the supercells, and not our DFT code's. The cells weren't relaxed again in our DFT code, which would usually change the energies only slightly."}, "notes": ["Charges from +1 to −1 were calculated, in a supercell of 48 atoms whose images lie 9.7 Å apart. There, at one mean-value k-point, away from Γ, VASP relaxed seven defect structures with PBEsol, and then, with r²SCAN, the best at each charge that the defect held. A relaxation stops, often at its first step in the second functional, once it is predicted to gain under 4 meV more in the first or 8 meV in the second, and that gain is counted. One that runs out of steps may have up to 50 meV left. The size correction (after Kumagai and Oba) uses a static permittivity of 12.7 to 14.8 by axis.", "Only the nearest neighbours are listed, so longer bonds may be left out.", "The remaining notes are on the crystal's structure and ground state.", "r²SCAN puts Cu's and Ag's filled d levels too high, so such a compound's gap is typically 0.6 to 1.1 eV too narrow, and can close."], "structure": {"origin_choice": 2, "cell": {"a": 4.354, "c": 9.489}, "sites": [["Ag", "2a", 0.75, 0.25, 0], ["Ba", "2c", 0.25, 0.25, 0.3411], ["Se", "2c", 0.25, 0.25, 0.8185], ["F", "2b", 0.75, 0.25, 0.5]], "relaxed_in": "r²SCAN", "starting_structure": "a calculated one from the Materials Project"}, "values": {"host_band_gap_eV": 2.27, "stable_charges": [0, -1], "transition_levels": [{"charges": "0/-1", "above_valence_band_eV": 0.07, "below_conduction_band_eV": 2.19, "kind": "shallow acceptor"}], "formation_energy_with_fermi_level_at_valence_band_top_eV": {"0": 0.61, "-1": 0.69}, "formation_energy_with_fermi_level_in_mid_gap_eV": -0.45, "growth_for_these_energies": {"favours_the_defect": "most", "chemical_potentials_from_elements_at_0_K_eV": {"K": -2.33, "Ba": -5.17}, "in_equilibrium_with": ["solid BaF₂ from the Materials Project", "solid K₂Se₃ from the Materials Project", "solid K₃AgSe₉ from OQMD", "solid KAg₃Se₂ from the Materials Project"]}}, "ground_state": {"method": "r²SCAN", "program": "our DFT code", "energy_above_hull_meV_per_atom": 0, "magnetic_order": "none"}, "notes_on_the_results": {"notes": ["Aligned by the mean electrostatic potential, HSE06's valence-band top lies 0.39 eV below r²SCAN's, and its conduction-band bottom 0.17 eV above r²SCAN's, whose gap is 1.71 eV with the supercell's settings. Unless it is said below, a deep level stays put while those edges move, so its depth changes by that edge's shift.", "The formation energies and levels are from single points in our DFT code with r²SCAN, at the same k-point, on the structures that VASP relaxed: the perfect cell's and the defect's at a charge of −1. The elements' energies are our DFT code's too, as the chemical potentials are. The structures, the spins, the orbitals that decide which states count and the band masses are VASP's. So are r²SCAN's own gap and band edges above.", "The level (0/−1) is shallow: no deeper state of its hole was found by a search that began in PBEsol, and a hydrogen-like model with a calculated band mass of 1.1 free-electron masses binds it by roughly 0.075 eV.", "At a charge of −1, it has 4 F at 2.72 Å and 4 Se at 3.52 Å, where Ba had 4 F at 2.65 Å and 4 Se at 3.43 Å.", "F₂ is taken as no richer than at 1000 K and 1 bar, and all else is at 0 K. With the Fermi level less than 1.58 eV below the conduction-band bottom its energy is below zero, so it would form until it had pushed the Fermi level back."]}, "run_times": {"this_property": ["Our DFT code, r²SCAN single point (8 atoms, 64 k-points): 11 s on 4 vCPUs (AMD EPYC).", "Our DFT code, HSE06 single point (8 atoms, 64 k-points): 13 s on 16 vCPUs (AMD EPYC).", "Our DFT code, r²SCAN single point with band energies (8 atoms, 147 k-points, bands at 4 k-points): 11 s on 4 vCPUs (AMD EPYC).", "Our DFT code, r²SCAN DFPT Γ-point phonons, permittivity and Born charges with their ground state (8 atoms, 72 k-points, further k-points of its own for the field's response): 31 s on 16 vCPUs (AMD EPYC).", "pydefect, finite-size charge corrections, 6 runs: 3 s each on 4 vCPUs (AMD EPYC), summing to 18 s.", "Our DFT code, r²SCAN single point, 2 runs (48 atoms, 1 k-point): 15 s and 47 s (charged cell) on 4 vCPUs (Intel Xeon).", "Its runs, timed or not, include those on the perfect crystal, and any on an element, but not those behind its hull of competing phases."]}}